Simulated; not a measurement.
{"formula": "CaMg(CO3)2", "space_group": "R-3", "property": "permittivity and refractive index", "units": {}, "notes": ["The starting structure is a measured one from the Crystallography Open Database, with 10 atoms in the primitive cell.", "A method without structure_from relaxed the crystal itself. Its time sums all of its runs on this crystal, with any search of magnetic orders. A method with structure_from starts from that ground state, whose runs its time leaves out, and so does one with relaxed_again_from, which then relaxes the crystal by its own method. Runs on elements and free atoms, which many crystals share, are mostly left out too. Machines differ, so like runs' times can differ severalfold. K-points are counted before symmetry."], "notes_on_several_methods": [{"methods": ["B3LYP", "HSE06", "HSE06+D3", "HSEsol", "PBE0", "r²SCAN0", "r²SCANh"], "note": "The force constants come from a coarser k-mesh than usual, and are corrected by the change that r²SCAN shows between the two."}], "calculated": {"the local density approximation": [{"method": "LDA", "program": "our DFT code", "structure_from": "LDA", "calculation": "the dielectric response", "qualified_as": {"refractive index": "of the electrons alone, at long wavelengths", "birefringence": "of the electrons alone, at long wavelengths; in size"}, "values": {"static permittivity": 7.68, "electronic permittivity": 2.87, "refractive index": 1.69, "birefringence": 0.19}, "details": {"static permittivity": "a mean over directions, with 8.23 along a and 6.59 along c of the calculated R-3 cell", "electronic permittivity": "a mean over directions, with 3.08 along a and 2.45 along c of the calculated R-3 cell", "refractive index": "a mean over directions, with 1.75 along a and 1.56 along c of the calculated R-3 cell"}, "vCPU_hours": 0.093, "longest_run": "Our DFT code, LDA DFPT Γ-point phonons, permittivity and Born charges with their ground state (10 atoms, 100 k-points): 21 s on 16 vCPUs (Intel Xeon)"}], "GGAs": [{"method": "BLYP", "program": "our DFT code", "structure_from": "BLYP", "calculation": "the dielectric response", "qualified_as": {"refractive index": "of the electrons alone, at long wavelengths", "birefringence": "of the electrons alone, at long wavelengths; in size"}, "values": {"static permittivity": 8.02, "electronic permittivity": 2.71, "refractive index": 1.65, "birefringence": 0.185}, "details": {"static permittivity": "a mean over directions, with 8.68 along a and 6.71 along c of the calculated R-3 cell", "electronic permittivity": "a mean over directions, with 2.91 along a and 2.31 along c of the calculated R-3 cell", "refractive index": "a mean over directions, with 1.71 along a and 1.52 along c of the calculated R-3 cell"}, "vCPU_hours": 0.24, "longest_run": "Our DFT code, BLYP DFPT Γ-point phonons, permittivity and Born charges with their ground state (10 atoms, 98 k-points): 54 s on 16 vCPUs (Intel Xeon)"}, {"method": "PBE", "program": "our DFT code", "structure_from": "PBE", "calculation": "the dielectric response", "qualified_as": {"refractive index": "of the electrons alone, at long wavelengths", "birefringence": "of the electrons alone, at long wavelengths; in size"}, "values": {"static permittivity": 8.1, "electronic permittivity": 2.75, "refractive index": 1.66, "birefringence": 0.187}, "details": {"static permittivity": "a mean over directions, with 8.74 along a and 6.82 along c of the calculated R-3 cell", "electronic permittivity": "a mean over directions, with 2.96 along a and 2.35 along c of the calculated R-3 cell", "refractive index": "a mean over directions, with 1.72 along a and 1.53 along c of the calculated R-3 cell"}, "vCPU_hours": 0.22, "longest_run": "Our DFT code, PBE DFPT Γ-point phonons, permittivity and Born charges with their ground state (10 atoms, 98 k-points): 49 s on 16 vCPUs (AMD EPYC)"}, {"method": "PBEsol", "program": "our DFT code", "structure_from": "PBEsol", "calculation": "the dielectric response", "qualified_as": {"refractive index": "of the electrons alone, at long wavelengths", "birefringence": "of the electrons alone, at long wavelengths; in size"}, "values": {"static permittivity": 7.94, "electronic permittivity": 2.82, "refractive index": 1.68, "birefringence": 0.189}, "details": {"static permittivity": "a mean over directions, with 8.54 along a and 6.74 along c of the calculated R-3 cell", "electronic permittivity": "a mean over directions, with 3.03 along a and 2.41 along c of the calculated R-3 cell", "refractive index": "a mean over directions, with 1.74 along a and 1.55 along c of the calculated R-3 cell"}, "vCPU_hours": 0.11, "longest_run": "Our DFT code, PBEsol DFPT Γ-point phonons, permittivity and Born charges with their ground state (10 atoms, 98 k-points): 25 s on 16 vCPUs (Intel Xeon)"}, {"method": "revPBE", "program": "our DFT code", "structure_from": "revPBE", "calculation": "the dielectric response", "qualified_as": {"refractive index": "of the electrons alone, at long wavelengths", "birefringence": "of the electrons alone, at long wavelengths; in size"}, "values": {"static permittivity": 8.48, "electronic permittivity": 2.7, "refractive index": 1.64, "birefringence": 0.186}, "details": {"static permittivity": "a mean over directions, with 9.15 along a and 7.14 along c of the calculated R-3 cell", "electronic permittivity": "a mean over directions, with 2.9 along a and 2.3 along c of the calculated R-3 cell", "refractive index": "a mean over directions, with 1.7 along a and 1.52 along c of the calculated R-3 cell"}, "vCPU_hours": 0.12, "longest_run": "Our DFT code, revPBE DFPT Γ-point phonons, permittivity and Born charges with their ground state (10 atoms, 81 k-points): 28 s on 16 vCPUs (AMD EPYC)"}, {"method": "RPBE", "program": "our DFT code", "structure_from": "RPBE", "calculation": "the dielectric response", "qualified_as": {"refractive index": "of the electrons alone, at long wavelengths", "birefringence": "of the electrons alone, at long wavelengths; in size"}, "values": {"static permittivity": 8.61, "electronic permittivity": 2.69, "refractive index": 1.64, "birefringence": 0.185}, "details": {"static permittivity": "a mean over directions, with 9.29 along a and 7.26 along c of the calculated R-3 cell", "electronic permittivity": "a mean over directions, with 2.89 along a and 2.29 along c of the calculated R-3 cell", "refractive index": "a mean over directions, with 1.7 along a and 1.51 along c of the calculated R-3 cell"}, "vCPU_hours": 0.24, "longest_run": "Our DFT code, RPBE DFPT Γ-point phonons, permittivity and Born charges with their ground state (10 atoms, 81 k-points): 54 s on 16 vCPUs (Intel Xeon)"}], "GGAs with dispersion forces": [{"method": "PBE+D3", "program": "our DFT code", "structure_from": "PBE+D3", "calculation": "the dielectric response", "qualified_as": {"refractive index": "of the electrons alone, at long wavelengths", "birefringence": "of the electrons alone, at long wavelengths; in size"}, "values": {"static permittivity": 7.88, "electronic permittivity": 2.78, "refractive index": 1.67, "birefringence": 0.189}, "details": {"static permittivity": "a mean over directions, with 8.47 along a and 6.7 along c of the calculated R-3 cell", "electronic permittivity": "a mean over directions, with 2.98 along a and 2.36 along c of the calculated R-3 cell", "refractive index": "a mean over directions, with 1.73 along a and 1.54 along c of the calculated R-3 cell"}, "vCPU_hours": 0.36, "longest_run": "Our DFT code, PBE+D3 DFPT Γ-point phonons, permittivity and Born charges with their ground state (10 atoms, 98 k-points): 82 s on 16 vCPUs (Intel Xeon)"}, {"method": "revPBE+D3", "program": "our DFT code", "structure_from": "revPBE+D3", "calculation": "the dielectric response", "qualified_as": {"refractive index": "of the electrons alone, at long wavelengths", "birefringence": "of the electrons alone, at long wavelengths; in size"}, "values": {"static permittivity": 7.9, "electronic permittivity": 2.75, "refractive index": 1.66, "birefringence": 0.19}, "details": {"static permittivity": "a mean over directions, with 8.47 along a and 6.77 along c of the calculated R-3 cell", "electronic permittivity": "a mean over directions, with 2.96 along a and 2.34 along c of the calculated R-3 cell", "refractive index": "a mean over directions, with 1.72 along a and 1.53 along c of the calculated R-3 cell"}, "vCPU_hours": 0.12, "longest_run": "Our DFT code, revPBE+D3 DFPT Γ-point phonons, permittivity and Born charges with their ground state (10 atoms, 98 k-points): 27 s on 16 vCPUs (Intel Xeon)"}], "meta-GGAs": [{"method": "r²SCAN", "program": "our DFT code", "structure_from": "r²SCAN", "calculation": "the dielectric response", "qualified_as": {"refractive index": "of the electrons alone, at long wavelengths", "birefringence": "of the electrons alone, at long wavelengths; in size"}, "values": {"static permittivity": 7.48, "electronic permittivity": 2.66, "refractive index": 1.63, "birefringence": 0.172}, "details": {"static permittivity": "a mean over directions, with 8.03 along a and 6.38 along c of the calculated R-3 cell", "electronic permittivity": "a mean over directions, with 2.84 along a and 2.29 along c of the calculated R-3 cell", "refractive index": "a mean over directions, with 1.68 along a and 1.51 along c of the calculated R-3 cell"}, "vCPU_hours": 0.27, "longest_run": "Our DFT code, r²SCAN DFPT Γ-point phonons, permittivity and Born charges with their ground state (10 atoms, 98 k-points): 61 s on 16 vCPUs (Intel Xeon)"}, {"method": "r²SCAN", "program": "VASP 6.6.1", "structure_from": "r²SCAN", "calculation": "the dielectric response", "qualified_as": {"refractive index": "of the electrons alone, at long wavelengths", "birefringence": "of the electrons alone, at long wavelengths; in size"}, "notes": ["VASP calculated the response to a field from finite fields, and the vibrations at Γ from displacements in r²SCAN, for the crystal as our DFT code relaxed it."], "values": {"static permittivity": 7.47, "electronic permittivity": 2.64, "refractive index": 1.63, "birefringence": 0.171}, "details": {"static permittivity": "a mean over directions, with 8.03 along a and 6.35 along c of the calculated R-3 cell", "electronic permittivity": "a mean over directions, with 2.82 along a and 2.28 along c of the calculated R-3 cell", "refractive index": "a mean over directions, with 1.68 along a and 1.51 along c of the calculated R-3 cell"}}, {"method": "r²SCAN", "program": "our DFT code", "structure_from": "r²SCAN+rVV10", "calculation": "the dielectric response", "qualified_as": {"refractive index": "of the electrons alone, at long wavelengths", "birefringence": "of the electrons alone, at long wavelengths; in size"}, "values": {"electronic permittivity": 2.67, "refractive index": 1.63, "birefringence": 0.173}, "details": {"electronic permittivity": "a mean over directions, with 2.85 along a and 2.3 along c of the calculated R-3 cell", "refractive index": "a mean over directions, with 1.69 along a and 1.52 along c of the calculated R-3 cell"}, "vCPU_hours": 1.5, "longest_run": "Our DFT code, r²SCAN+rVV10 finite-difference Γ-point phonons with their ground state (10 atoms, 98 k-points): 4.6 min on 16 vCPUs (Intel Xeon)", "time_is_shared_with": ["r²SCAN+rVV10"]}, {"method": "r²SCAN", "program": "our DFT code", "structure_from": "r²SCAN+D4", "calculation": "the dielectric response", "qualified_as": {"refractive index": "of the electrons alone, at long wavelengths", "birefringence": "of the electrons alone, at long wavelengths; in size"}, "values": {"electronic permittivity": 2.66, "refractive index": 1.63, "birefringence": 0.172}, "details": {"electronic permittivity": "a mean over directions, with 2.84 along a and 2.29 along c of the calculated R-3 cell", "refractive index": "a mean over directions, with 1.69 along a and 1.51 along c of the calculated R-3 cell"}, "vCPU_hours": 0.65, "longest_run": "Our DFT code, r²SCAN+D4 finite-difference Γ-point phonons with their ground state (10 atoms, 98 k-points): 2.1 min on 16 vCPUs (Intel Xeon)", "time_is_shared_with": ["r²SCAN+D4"]}, {"method": "r²SCAN+D3", "program": "our DFT code", "structure_from": "r²SCAN+D3", "calculation": "the dielectric response", "qualified_as": {"refractive index": "of the electrons alone, at long wavelengths", "birefringence": "of the electrons alone, at long wavelengths; in size"}, "values": {"static permittivity": 7.43, "electronic permittivity": 2.67, "refractive index": 1.63, "birefringence": 0.172}, "details": {"static permittivity": "a mean over directions, with 7.95 along a and 6.38 along c of the calculated R-3 cell", "electronic permittivity": "a mean over directions, with 2.85 along a and 2.3 along c of the calculated R-3 cell", "refractive index": "a mean over directions, with 1.69 along a and 1.52 along c of the calculated R-3 cell"}, "vCPU_hours": 0.4, "longest_run": "Our DFT code, r²SCAN+D3 DFPT Γ-point phonons, permittivity and Born charges with their ground state (10 atoms, 98 k-points): 91 s on 16 vCPUs (Intel Xeon)"}, {"method": "r²SCAN+D4", "program": "our DFT code", "structure_from": "r²SCAN+D4", "calculation": "the dielectric response", "values": {"static permittivity": 7.44}, "details": {"static permittivity": "a mean over directions, with 7.99 along a and 6.34 along c of the calculated R-3 cell"}, "vCPU_hours": 0.65, "longest_run": "Our DFT code, r²SCAN+D4 finite-difference Γ-point phonons with their ground state (10 atoms, 98 k-points): 2.1 min on 16 vCPUs (Intel Xeon)", "time_is_shared_with": ["r²SCAN"]}, {"method": "r²SCAN+rVV10", "program": "our DFT code", "structure_from": "r²SCAN+rVV10", "calculation": "the dielectric response", "values": {"static permittivity": 7.43}, "details": {"static permittivity": "a mean over directions, with 7.95 along a and 6.41 along c of the calculated R-3 cell"}, "vCPU_hours": 1.5, "longest_run": "Our DFT code, r²SCAN+rVV10 finite-difference Γ-point phonons with their ground state (10 atoms, 98 k-points): 4.6 min on 16 vCPUs (Intel Xeon)", "time_is_shared_with": ["r²SCAN"]}], "hybrid functionals": [{"method": "B3LYP", "program": "our DFT code", "structure_from": "B3LYP", "calculation": "the dielectric response", "qualified_as": {"refractive index": "of the electrons alone, at long wavelengths", "birefringence": "of the electrons alone, at long wavelengths; in size"}, "values": {"static permittivity": 7.41, "electronic permittivity": 2.56, "refractive index": 1.6, "birefringence": 0.164}, "details": {"static permittivity": "a mean over directions, with 7.96 along a and 6.31 along c of the calculated R-3 cell", "electronic permittivity": "a mean over directions, with 2.74 along a and 2.22 along c of the calculated R-3 cell", "refractive index": "a mean over directions, with 1.65 along a and 1.49 along c of the calculated R-3 cell"}, "vCPU_hours": 3.5, "longest_run": "Our DFT code, B3LYP DFPT Γ-point phonons with their ground state (10 atoms, 81 k-points): 8.2 min on 16 vCPUs (Intel Xeon)"}, {"method": "HSE06", "program": "our DFT code", "structure_from": "HSE06", "calculation": "the dielectric response", "qualified_as": {"refractive index": "of the electrons alone, at long wavelengths", "birefringence": "of the electrons alone, at long wavelengths; in size"}, "values": {"static permittivity": 7.43, "electronic permittivity": 2.57, "refractive index": 1.6, "birefringence": 0.163}, "details": {"static permittivity": "a mean over directions, with 7.95 along a and 6.38 along c of the calculated R-3 cell", "electronic permittivity": "a mean over directions, with 2.75 along a and 2.23 along c of the calculated R-3 cell", "refractive index": "a mean over directions, with 1.66 along a and 1.49 along c of the calculated R-3 cell"}, "vCPU_hours": 7.2, "longest_run": "Our DFT code, HSE06 DFPT permittivity and Born charges with their ground state (10 atoms, 25 k-points, 72-point k-mesh for the field's response in a reduced basis, 3×3×3 k-mesh for the exact exchange in that response): 8.1 min on 32 vCPUs (Intel Xeon)"}, {"method": "HSE06+D3", "program": "our DFT code", "structure_from": "HSE06+D3", "calculation": "the dielectric response", "qualified_as": {"refractive index": "of the electrons alone, at long wavelengths", "birefringence": "of the electrons alone, at long wavelengths; in size"}, "values": {"static permittivity": 7.26, "electronic permittivity": 2.6, "refractive index": 1.61, "birefringence": 0.165}, "details": {"static permittivity": "a mean over directions, with 7.73 along a and 6.3 along c of the calculated R-3 cell", "electronic permittivity": "a mean over directions, with 2.77 along a and 2.25 along c of the calculated R-3 cell", "refractive index": "a mean over directions, with 1.66 along a and 1.5 along c of the calculated R-3 cell"}, "vCPU_hours": 5.9, "longest_run": "Our DFT code, HSE06+D3 DFPT Γ-point phonons with their ground state (10 atoms, 81 k-points): 8.5 min on 16 vCPUs (AMD EPYC)"}, {"method": "HSEsol", "program": "our DFT code", "structure_from": "HSEsol", "calculation": "the dielectric response", "qualified_as": {"refractive index": "of the electrons alone, at long wavelengths", "birefringence": "of the electrons alone, at long wavelengths; in size"}, "values": {"static permittivity": 7.29, "electronic permittivity": 2.62, "refractive index": 1.62, "birefringence": 0.164}, "details": {"static permittivity": "a mean over directions, with 7.78 along a and 6.3 along c of the calculated R-3 cell", "electronic permittivity": "a mean over directions, with 2.79 along a and 2.27 along c of the calculated R-3 cell", "refractive index": "a mean over directions, with 1.67 along a and 1.51 along c of the calculated R-3 cell"}, "vCPU_hours": 7.7, "longest_run": "Our DFT code, HSEsol DFPT Γ-point phonons with their ground state (10 atoms, 81 k-points): 9.3 min on 16 vCPUs (Intel Xeon)"}, {"method": "PBE0", "program": "our DFT code", "structure_from": "PBE0", "calculation": "the dielectric response", "qualified_as": {"refractive index": "of the electrons alone, at long wavelengths", "birefringence": "of the electrons alone, at long wavelengths; in size"}, "values": {"static permittivity": 7.41, "electronic permittivity": 2.57, "refractive index": 1.6, "birefringence": 0.162}, "details": {"static permittivity": "a mean over directions, with 7.92 along a and 6.38 along c of the calculated R-3 cell", "electronic permittivity": "a mean over directions, with 2.74 along a and 2.23 along c of the calculated R-3 cell", "refractive index": "a mean over directions, with 1.66 along a and 1.49 along c of the calculated R-3 cell"}, "vCPU_hours": 4.6, "longest_run": "Our DFT code, PBE0 DFPT Γ-point phonons with their ground state (10 atoms, 81 k-points): 13 min on 16 vCPUs (Intel Xeon)"}, {"method": "r²SCAN0", "program": "our DFT code", "structure_from": "r²SCAN0", "calculation": "the dielectric response", "qualified_as": {"refractive index": "of the electrons alone, at long wavelengths", "birefringence": "of the electrons alone, at long wavelengths; in size"}, "values": {"static permittivity": 7.06, "electronic permittivity": 2.53, "refractive index": 1.59, "birefringence": 0.154}, "details": {"static permittivity": "a mean over directions, with 7.53 along a and 6.13 along c of the calculated R-3 cell", "electronic permittivity": "a mean over directions, with 2.69 along a and 2.2 along c of the calculated R-3 cell", "refractive index": "a mean over directions, with 1.64 along a and 1.48 along c of the calculated R-3 cell"}, "vCPU_hours": 2.7, "longest_run": "Our DFT code, r²SCAN0 DFPT Γ-point phonons with their ground state (10 atoms, 81 k-points): 7.2 min on 16 vCPUs (Intel Xeon)"}, {"method": "r²SCANh", "program": "our DFT code", "structure_from": "r²SCANh", "calculation": "the dielectric response", "qualified_as": {"refractive index": "of the electrons alone, at long wavelengths", "birefringence": "of the electrons alone, at long wavelengths; in size"}, "values": {"static permittivity": 7.29, "electronic permittivity": 2.6, "refractive index": 1.61, "birefringence": 0.163}, "details": {"static permittivity": "a mean over directions, with 7.8 along a and 6.27 along c of the calculated R-3 cell", "electronic permittivity": "a mean over directions, with 2.77 along a and 2.25 along c of the calculated R-3 cell", "refractive index": "a mean over directions, with 1.66 along a and 1.5 along c of the calculated R-3 cell"}, "vCPU_hours": 2.3, "longest_run": "Our DFT code, r²SCANh DFPT Γ-point phonons with their ground state (10 atoms, 81 k-points): 6.0 min on 16 vCPUs (AMD EPYC)"}]}}